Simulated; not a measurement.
{"formula": "MnFeB", "space_group": "Cmcm", "property": "orbital make-up of the electronic states", "method": {"name": "r²SCAN, with Löwdin's projections of the states", "program": "our DFT code", "known_error": "In our tests on 61 crystals, our DFT code and VASP agreed within 0.05 eV on a centre and 1 point on a share nine times in ten, but another choice of orbitals often changes a share by 10 to 60% of itself, and typically moves a centre by 0.1 eV, or by 0.3 for an early metal's d and 0.7 for a metal's p."}, "notes": ["Our DFT code projects the states on free atoms' orbitals, made orthogonal by Löwdin's method, and our own script averages over energy, so counts and shares are approximate.", "A shell's centre is the mean energy of the middle 80% of its filled states, over all its element's atoms, and its marks are the means around their 10% and 90% points. Its count includes its share of the bonds, so a formally empty shell has one too.", "Energies are from the Fermi level, and states are counted down to −12 eV, or −17 for B 2p. A shell may have gaps between its marks, so its centre is a mean and needn't be a level. Weight in a distant band can pull a mark far out, and the centre too.", "Densities of states are of both spins, and are converged to about 5%, except beside narrow peaks and in dips. Those at the Fermi level are averaged over about 0.1 eV, so beside a steep edge they take in its tail.", "The rest of the states lies in shells that aren't named, such as most elements' outer s, or in no orbital, as between the atoms. Most metals' empty p shells aren't projected on, so their neighbours' counts and shares take in part of that weight.", "The remaining notes are on the crystal's structure and ground state.", "r²SCAN puts the magnetic metals Cr, Fe and Co too low in energy beside many of their compounds, so one that has been made can seem unstable, most of all where that element is among its competing phases.", "r²SCAN can give a metal moments that are too large, or that the real one lacks, and can choose the wrong order."], "structure": {"cell": {"a": 2.908, "b": 13.452, "c": 2.91}, "sites": [["Mn", "4c", 0, 0.0855, 0.25], ["Fe", "4c", 0, 0.2997, 0.25], ["B", "4c", 0, 0.462, 0.25]], "relaxed_in": "r²SCAN", "starting_structure": "a calculated one from the Alexandria database"}, "values": {"filled_shells": {"Mn 3d": {"electrons_per_atom": 5.8, "centre_eV": -2.34, "lower_mark_eV": -5.3, "upper_mark_eV": -0.6}, "Fe 3d": {"electrons_per_atom": 6.7, "centre_eV": -2.39, "lower_mark_eV": -4.4, "upper_mark_eV": -0.8}, "B 2p": {"electrons_per_atom": 2.7, "centre_eV": -5.22, "lower_mark_eV": -9.6, "upper_mark_eV": -2.0}}, "states_at_the_fermi_level_per_eV_per_atom": 0.44, "mean_states_per_eV_per_atom_in_ranges_from_the_fermi_level": {"−1.5 to 0 eV": 1.01, "−0.3 to 0 eV": 0.52, "0 to 0.3 eV": 0.4, "0 to 1.5 eV": 0.42}, "shares_at_the_fermi_level_percent": {"Mn 3d": 47, "Fe 3d": 38, "B 2p": 7, "the rest": 8}, "states_at_the_fermi_level_per_eV_per_atom_of_its_element": {"Mn 3d": 0.62, "Fe 3d": 0.5, "B 2p": 0.094}}, "ground_state": {"method": "r²SCAN", "program": "our DFT code", "energy_above_hull_meV_per_atom": 47, "magnetic_order": "ferromagnetic"}, "notes_on_the_results": {"notes": ["Within 1.5 eV of the Fermi level the density of states, per eV and atom and averaged over about 0.1 eV, is highest (1.44) at −0.95 eV. Within 1.5 eV of the Fermi level it is lowest (0.35) at +0.35 eV."]}, "run_times": {"this_property": ["Our DFT code, r²SCAN single point with density of states (6 atoms, 12×12×12 k-mesh, 11,638-point k-mesh for the density of states, spin-polarised): 57 s on 16 vCPUs (AMD EPYC)."]}}